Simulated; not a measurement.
{"formula": "Hf8C4N", "space_group": "R-3m", "property": "surface energy and work function", "of": {"face": "(1 0 -1 1)", "terminations": ["4 Hf, with C2N at 1.31 Å beneath it as cut", "2 C, with 4 Hf at 1.35 Å beneath it as cut"]}, "method": {"name": "r²SCAN on a slab", "program": "dft", "known_error": "In our r²SCAN tests, work functions were 0.2 eV too low on average and up to 0.7 (37 faces of 16 crystals), and five elements' mean surface energies within 21% of measurement; compounds' are untested."}, "notes": ["The surface stress is rough: in our test on one face of a metal, it went from 0.8 to 1.9 N/m with the mesh and the thickness.", "The cut breaks 32.8 Hf–Hf (3.18 to 3.37 Å) and 16.4 Hf–C (2.26 to 2.31 Å) bonds per nm², for the two new faces together.", "The slab's two sides differ, so its energy and stress are their means, and any pair of numbers is in the order of the terminations.", "The slab is bare and stoichiometric. A learned potential (PET-OMat) chose its cut and starting positions, from which r²SCAN relaxed it, with its middle held. A reconstruction may have been missed, and no other thickness was tried.", "The values leave out spin–orbit coupling."], "structure": {"cell": {"a": 6.535, "c": 15.81}, "sites": [["Hf", "6c", 0, 0, 0.2549], ["Hf", "18h", 0.163, 0.837, 0.5866], ["C", "3a", 0, 0, 0], ["C", "9e", 0.5, 0, 0], ["N", "3b", 0, 0, 0.5]], "relaxed_in": "r²SCAN", "starting_structure": "a calculated one from the Alexandria database", "slab": {"atoms": 26, "thickness_A": 10.7, "surface_cell": {"a": 6.48, "b": 6.48, "gamma": 119.5}}}, "values": {"mean_surface_energy_J_per_m2": 3.24, "work_function_eV": [4.59, 5.34], "mean_tensile_surface_stress_averaged_over_directions_N_per_m": 0.3, "outer_atoms_move_out_from_slab_middle_A": [{"Hf": -0.04}, {"C": {"least": -0.37, "greatest": -0.23}}]}, "ground_state": {"method": "r²SCAN", "program": "dft", "energy_above_hull_meV_per_atom": 10, "magnetic_order": "none"}, "notes_on_the_results": {"notes": ["Another cut of this face gives 2.95 J/m²."]}, "run_times": {"this_property": ["The learned potential PET-OMat, first guess at the structure, which DFT may not use (13 atoms): 7 s on 4 vCPUs (Intel Xeon).", "The learned potential PET-OMat, screening and relaxations of candidate slabs, 3 runs (at most 112 atoms): from 41 s (1 face) to 2.6 min (12 faces) on 16 vCPUs (Intel Xeon), summing to 4.0 min.", "r²SCAN relaxation in a fixed cell, 5 runs (cell with vacuum): from 25 s (26 atoms, 36 k-points, 5 steps) to 2.9 min (52 atoms, 24 k-points, 6 steps) on 16 vCPUs, summing to 7.1 min.", "r²SCAN single point, 10 runs: from 18 s (13 atoms, 1,053 k-points) to 2.5 min (39 atoms, 81 k-points, cell with vacuum) on 16 vCPUs, summing to 14 min.", "Together these used 6.6 vCPU-hours.", "These runs were for 5 cuts of its faces together."]}}